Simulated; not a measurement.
{"formula": "Cu3NbS4", "space_group": "P-43m", "property": "the gap in a hybrid whose share of exact exchange follows the crystal's screening", "method": {"name": "a dielectric-dependent hybrid, starting from the crystal as relaxed in r²SCAN", "program": "dft", "run_in": "DD-r²SCANH with spin–orbit coupling", "in_general": "DD-r²SCANH is r²SCAN with a share 1/ε∞ of exact exchange at every range. Elements beyond Ni bring spin–orbit coupling, except beside some lanthanides. Zero-point motion, narrowing wide gaps by up to 1 eV, is omitted. Allowing for both, over 39 solids (Riemelmoser et al., 2026, Nat. Commun. 17, 8323) its mean error was 0.1 eV for gaps under 4.5 eV and 0.4 above. HSE06 rivals it only below 2 eV. The DFT code gives the permittivity and the levels, and our own scripts find the band edges among them.", "caveats": ["This hybrid has no fitted number, but its authors chose r²SCAN as its base by agreement with measured band gaps, and this crystal may have been among those compared."]}, "notes": ["The DFT code calculated the crystal as relaxed in r²SCAN, with no atom moved, in the dielectric-dependent hybrid DD-r²SCANH, which here is r²SCAN with 16.3% exact exchange at every range.", "That share is the inverse of the electronic permittivity, which by perturbation theory in r²SCAN is 6.12."], "structure": {"cell": {"a": 5.485}, "sites": [["Cu", "3c", 0, 0.5, 0.5], ["Nb", "1b", 0.5, 0.5, 0.5], ["S", "4e", 0.2568, 0.2568, 0.2568]], "relaxed_in": "r²SCAN", "starting_structure": "a measured one from the Crystallography Open Database"}, "values": {"band_gap_by_DD-r²SCANH_in_eV": 2.87, "excess_of_the_least_direct_gap_over_the_band_gap_by_DD-r²SCANH_in_eV": 0.5, "electronic_permittivity_by_r²SCAN": 6.12}, "notes_on_the_results": {"notes": ["Band gap in DD-r²SCANH, with spin–orbit coupling: 2.87 eV, indirect, from R to X. The least direct gap is 3.37 eV, at a point near k = (0.5, 0.5, 0.3). Without the coupling the band gap is 2.90 eV. Here k is in the reciprocal axes of the conventional cell."]}, "run_times": {"this_calculation": ["r²SCAN DFPT permittivity and Born charges with their ground state (8 atoms, 5×5×5 k-mesh, further k-points of its own for the field's response): 14 s on 4 vCPUs (AMD EPYC).", "r²SCAN-based global hybrid single point with band energies (8 atoms, 54 k-points, bands at 6 k-points): 47 s on 16 vCPUs (AMD EPYC).", "r²SCAN+SOC single point with band energies (8 atoms, 32 k-points, with a search for the band edges over many further k-points): 6 s on 16 vCPUs (AMD EPYC).", "r²SCAN-based global hybrid+SOC single point with band energies (8 atoms, 54 k-points, bands at 2 k-points): 90 s on 16 vCPUs (AMD EPYC).", "Together these used 39 vCPU-minutes."]}}